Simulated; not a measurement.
{"formula": "Y4HfP5", "space_group": "I4/mmm", "property": "plasma frequency and Fermi velocity", "method": {"name": "r²SCAN", "program": "The DFT code and BoltzTraP2 26.3.1", "known_error": "In our tests on 28 metals, its plasma frequencies missed the measured ones by 13% in the median and were mostly too high, most of all in the magnets Fe and FeSn, at 1.7 and 2.6 times the measured."}, "notes": ["BoltzTraP2 interpolated the bands from 641 irreducible k-points. The sums over the Fermi surface are at 300 K, without spin–orbit coupling. The plasma frequency is Drude's, unscreened. All electrons are taken to have one mean free path λ, which isn't calculated. Correlations that make electrons heavier are left out."], "structure": {"cell": {"a": 3.95, "c": 27.851}, "sites": [["Y", "4e", 0, 0, 0.1989], ["Y", "4e", 0, 0, 0.4013], ["Hf", "2a", 0, 0, 0], ["P", "2b", 0, 0, 0.5], ["P", "4e", 0, 0, 0.0947], ["P", "4e", 0, 0, 0.3008]], "relaxed_in": "r²SCAN", "starting_structure": "a calculated one from the Alexandria database"}, "values": {"plasma_frequency_eV": 3.5, "rms_fermi_velocity_1e5_m_per_s": 7.46, "resistivity_times_mean_free_path_1e-16_ohm_m2": 30.7, "lowest_plasma_frequency_eV": 3.03, "highest_plasma_frequency_eV": 3.71, "resistivity_times_mean_free_path_along_best_axis_1e-16_ohm_m2": 28.0, "resistivity_times_mean_free_path_along_worst_axis_1e-16_ohm_m2": 37.8}, "ground_state": {"method": "r²SCAN", "program": "dft", "energy_above_hull_meV_per_atom": 35, "magnetic_order": "none"}, "notes_on_the_results": {"notes": ["The plasma frequency is 3.71 eV in the ab plane and 3.03 along c, with a root mean square of 3.50. On their own k-mesh, these sums have 0.18 states per eV and atom at the Fermi level.", "The resistivity times λ is 28.0 × 10⁻¹⁶ Ω m² in the ab plane and 37.8 along c, with a harmonic mean of 30.7."]}, "run_times": {"this_property": ["r²SCAN single point with band energies (10 atoms, 200 k-points, bands at 45 k-points): 13 s on 4 vCPUs (Intel Xeon).", "r²SCAN single point with band energies, 6 runs (10 atoms, 200 k-points): from 7 s (bands at 320 k-points) to 17 s (bands at 641 k-points) on 16 vCPUs (AMD EPYC), summing to 80 s.", "BoltzTraP2, band interpolation and Boltzmann transport, 4 runs (10 atoms, 5 bands): from 5 s (245 irreducible k-points) to 6 s (119 irreducible k-points) on 4 vCPUs (AMD EPYC), summing to 22 s.", "Together these used 24 vCPU-minutes."]}}